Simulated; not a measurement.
{"formula": "Ga2(HPO3)3", "space_group": "P6_3/m", "property": "Bader charges", "method": {"name": "r²SCAN, with Bader's analysis of the density", "program": "our DFT code", "known_error": "In our tests on over 100 crystals, our DFT code's and VASP's mean charges of an element differed by 0.01 e in the median, and by about 0.3 e at most, in perchlorates, where our DFT code's match a calculation with all the electrons."}, "notes": ["A Bader charge is not an oxidation state: in a salt it's usually smaller, and in an alloy it also counts how the atoms share the space.", "Our own script averages the atoms' charges, and gives any maximum of the density on a bond between two like atoms of a non-metal or metalloid to those atoms.", "The remaining notes are on the crystal's structure and ground state.", "The gap in r²SCAN is typically 20 to 30% too narrow, by our tests."], "structure": {"cell": {"a": 7.942, "c": 7.253}, "sites": [["Ga", "4f", "1/3", "2/3", 0.0504], ["H", "6h", 0.0262, 0.1829, 0.25], ["P", "6h", 0.3568, 0.0475, 0.25], ["O", "6h", 0.1297, 0.5188, 0.25], ["O", "12i", 0.1642, 0.7317, 0.5739]], "relaxed_in": "r²SCAN", "starting_structure": "a measured one from the Crystallography Open Database"}, "values": {"mean_charges_e": {"Ga": 2.13, "H": -0.58, "P": 3.7, "O": -1.51}, "mean_basin_volumes_Å3": {"Ga": 6.8, "H": 10.6, "P": 3.6, "O": 15.3}}, "ground_state": {"method": "r²SCAN", "program": "our DFT code", "energy_above_hull_meV_per_atom": 0, "magnetic_order": "none"}, "notes_on_the_results": {"notes": ["The basins leave out 2% of the cell, where the density is under 0.001 electrons per bohr³."]}, "run_times": {"this_property": ["Our DFT code, r²SCAN single point with Bader charges (34 atoms, 5×5×5 k-mesh): 17 s on 16 vCPUs (AMD EPYC)."]}}